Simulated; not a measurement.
{"formula": "Tl2Ge2S5", "space_group": "C2/c", "property": "refractive index and optical absorption", "method": {"name": "r²SCAN+rVV10 by independent particles, moved to HSE06's gap, without excitons, local fields, phonons or spin–orbit coupling", "program": "dft", "known_error": "In our tests on 54 crystals with direct gaps over 1.2 eV, it missed the refractive index measured below the gap by 3% on average, while Abbe numbers were about a quarter too high, and absorption near the edge was often only half the measured."}, "notes": ["If p, d or f levels of Tl form a band edge, spin–orbit coupling mixes them, which can brighten a weak or forbidden transition, though not one that parity forbids, and can shrink the spread between polarisations.", "The onsets share the error of HSE06's gap. In our tests on 150 semiconductors to which it gave 1 to 4 eV, HSE06 missed the measured gap by 0.3 eV on average, and was up to about 1 eV too narrow in ionic ones.", "The remaining notes are on the crystal's structure and ground state.", "The gap in r²SCAN+rVV10 is typically 20 to 30% too narrow, by our tests."], "caution": "Some of these results are doubtful; see the notes after them.", "structure": {"cell": {"a": 14.975, "b": 14.955, "c": 8.754, "beta": 107.13}, "sites": [["Tl", "8f", 0.1375, 0.0637, 0.1087], ["Tl", "8f", 0.1705, 0.3697, 0.394], ["Ge", "8f", 0.0678, 0.2027, 0.6125], ["Ge", "8f", 0.1076, 0.3736, 0.9104], ["S", "4e", 0, 0.5368, 0.25], ["S", "4e", 0, 0.8894, 0.25], ["S", "8f", 0.0438, 0.2849, 0.0554], ["S", "8f", 0.1205, 0.1221, 0.4572], ["S", "8f", 0.18, 0.2873, 0.7714], ["S", "8f", 0.2139, 0.4535, 0.0718]], "relaxed_in": "r²SCAN+rVV10", "starting_structure": "a measured one from the Crystallography Open Database"}, "values": {"refractive_index_at_long_wavelengths": 2.49, "electronic_permittivity": 6.21, "refractive_index_at_589_nm": 2.67, "refractive_index_at_589_nm_by_polarisation": {"at 10° from a": 2.66, "along b": 2.66, "at 28° from c": 2.69}, "birefringence_at_long_wavelengths": 0.023, "birefringence_at_589_nm": 0.036, "abbe_number": 10, "onset_of_direct_absorption_at_1_per_μm_eV": 3.0, "onset_above_band_gap_eV": 0.23, "onset_of_direct_absorption_at_10_per_μm_eV": 3.31, "direct_absorption_at_589_nm_per_μm": 0, "efficiency_of_an_ideal_solar_cell_0.5_μm_thick_by_direct_absorption_percent": 4.3}, "ground_state": {"method": "r²SCAN+rVV10", "program": "dft", "energy_above_hull_meV_per_atom": 0, "magnetic_order": "none"}, "notes_on_the_results": {"notes": ["Every transition is moved up by 0.54 eV, which makes the least direct gap 2.94 eV, as in HSE06. The band gap in HSE06 is 2.77 eV, and without phonons nothing is absorbed between the two.", "The transition across r²SCAN+rVV10's least direct gap, at Γ, is weak: its Kane energy 2|p|²/m is 0.09 eV, as a mean over polarisations. The first transition at that point whose mean Kane energy is 1 eV or more lies 0.90 eV higher.", "Some polarisation reaches 1 per μm at 2.98 eV, and at 3.07 eV all of them do, a spread of 0.09 eV. The first polarisation lies at 10° from c and the last along b, 90° apart.", "Up to 10 eV, the mean ε₂, smoothed by 0.1 eV, has a peak of 10 at 5.8 eV.", "Sunlight (AM1.5G) offers 3.3 mA/cm² above the band gap of 2.77 eV, of which a film 500 nm thick on a mirror, with no reflection at its front, absorbs 1.9 by direct transitions. With only the radiative loss of a perfect absorber with that gap, a film's efficiency would be 4.3%.", "Spin–orbit coupling, which is left out, narrows the least direct gap by 0.07 eV, and may move the onsets by as much.", "The remaining notes are on the crystal's structure and ground state.", "Learned potentials relaxed some other structures of this formula and put them higher, and DFT didn't calculate them, so one may still be lower."]}, "run_times": {"this_property": ["HSE06 single point with band energies (36 atoms, 9 k-points, bands at 9 k-points): 55 s on 32 vCPUs (AMD EPYC).", "r²SCAN+rVV10 single point with independent-particle optics (36 atoms, 24 k-points, 12-point k-mesh for the optics, 336 bands, k·p interpolation between the k-points): 84 s on 16 vCPUs (AMD EPYC).", "r²SCAN+rVV10 single point with independent-particle optics (36 atoms, 24 k-points, 1 k-point for the optics, 63 empty bands): 35 s on 16 vCPUs (AMD EPYC).", "Together these used 61 vCPU-minutes."]}}